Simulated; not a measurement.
{"film": "CuAl2", "face": "θ-CuAl₂(101)", "precursor": "Cu(hfac)(vtms)", "co_reactants": ["AlCl3", "H2"], "abbreviations": {"vtms": "vinyltrimethylsilane, SiC5H12", "Hhfac": "hexafluoroacetylacetone (enol), C5H2O2F6", "hfac": "hexafluoroacetylacetonate, C5HO2F6"}, "about": "A calculated cycle of thermal atomic layer deposition (ALD), in growth on one face of the film itself, so it says nothing of nucleation on another material. Its values are calculated, and use a measurement only where they say so. The precursor and the process may never have been tried, and volatility wasn't calculated. * marks an adsorbed species, (g) a gas and (s) a solid. Formulas show which atoms are joined, and no multiple bonds.", "caveat": "In rev-vdW-DF2's tests of this slab with Cl, CO and an adatom, a finer k-mesh than the energies' moved an energy of adsorption by up to 0.03 eV (2.5%), a wider cell (where the site was the same) by 0.01 eV (1.1%), and more held layers by 0.11 eV (10.4%), where the percentages are of those energies' mean size. By rev-vdW-DF2's static energies this ending would take up more Al even at the film's Al-poor limit, so a lone fragment here binds to a face that would probably be partly covered. The film is taken to be this form of the crystal, though it may grow in another, or be amorphous.", "series": ["Thermal ALD on θ-CuAl₂(101) with AlCl3 and then H2, in which the metal's precursor changes", "Thermal ALD on θ-CuAl₂(101) from Cu(hfac)(vtms), in which the co-reactant changes", "Thermal ALD from Cu(hfac)(vtms) and AlCl3 and then H2, in which the film or its face changes"], "conditions": "Cu(hfac)(vtms) at 10 Pa for 2 s, then AlCl3 at 100 Pa for 10 s, then H2 at 100 Pa for 10 s, each followed by 5 s in vacuum. Single AlCl3 units are in equilibrium with larger molecules, which are taken to land as such units with no barrier.", "method": {"slab": "The slab was cut from the crystal at rev-vdW-DF2's lattice (a = 6.044, c = 4.870 Å), and is 6.3 Å thick, with its lowest 42% of atoms held and Al and Cu outermost. In rev-vdW-DF2 its surface energy is 20% above that of the lowest face that was tried, (001), at chemical potentials midway between those of the film's equilibria with its two neighbouring solids.", "dft": "Plane-wave PAW DFT in our DFT code. Each adsorbed fragment and each step was calculated alone on a slab about 11 to 14 Å wide. Learned potentials proposed poses and paths, and rev-vdW-DF2 gave the structures and the adsorbates' harmonic vibrations. r²SCAN+rVV10, optB88-vdW and RPBE are single points on those. optB88-vdW is close kin to rev-vdW-DF2, so their agreement shows little. RPBE has no dispersion, and can leave a molecule unbound on those structures, which acts as a false barrier to its landing, so its kinetics means little for bulky precursors.", "network": "The steps were listed by rule: the loss of each ligand, the scissions of small fragments, chosen transfers of H and of ligands, and the ways to volatile products. A step outside that list may be faster. A metal complex or silane that any of our cycles doses is taken only in the pose in which it lands, even where a step makes it on the face. Some have a form that is lower by 0.2 to about 2 eV, so such a step can be far too slow. A larger ligand breaks down only by the one or two routes that a rough search with the learned potential PET-MAD found easiest, and takes H in one order. That choice matters: for one Ru precursor, adding other cycles' carbon fragments cut the growth 7 to 600 times, and the precursor's own deposition thousands of times. The co-reactant by itself runs on all this cycle's steps, which depend on the precursor's ligands, so its own deposit, and whether growth counts as self-limited, can differ greatly between cycles on one face.", "rates": "Harmonic transition-state theory, on the adsorbates' own modes less a saddle's lowest, with those under 50 cm⁻¹ raised to that, and ideal gases with their full entropy. There's no tunnelling, and equivalent paths count once. Diffusion and a molecule's landing in its adsorbed state are assumed to have no barrier. An atom joins or leaves a solid, with no barrier, as a bare adatom. On a flat face a lone one usually lies well above the solid, so the last ligand may leave more easily at a real step or island. A metal atom can also do so with one of the face's O, as at a kink, and in a further run with one halogen. Either can give etching, which may or may not be real. Where DFT's layers of a compound film's own elements, or of Al or Zn, gather into islands, atoms also pass straight between those and the solids, which can speed etching as well as growth, though a step's values are a lone adatom's. Other atoms first have to leave theirs.", "simulation": "Our own mean-field rate equations, with 15 sites a nm² and nothing fitted to measurements, ran from the clean face for up to 100 cycles. Residues can go on building up for thousands, so even a growth that isn't marked as still changing may later fall, or stop. By-products never return, one with a metal, Si or B but no C or H leaves no faster than its vapour pressure in that functional allows (where it isn't also a reactant, and the calculated solids and 100 Pa of O2 can make it up; RPBE's is often many powers of ten above the others', and can give false etching), and the face keeps its structure. In a cycle, residues stay on top and block the face, and a solid that their chemical potentials favour is only noted. The precursor was also run by itself, on the steps that all its cycles on this face share, and once more with its metal's carbides, nitrides, oxides and phosphides free to grow and one atomic layer of the film within reach. Any carbon of its own can also become graphite, with no barrier, in a third such run, and in no other. In those three its own O, and its N except on a nitride, are crowded as its other fragments are. No other solid has a surface of its own, so the model can miss the growth of an oxide that ends a real window. The cycles ended sooner only where they repeated exactly, or were very slow to integrate. Any others are marked as still changing if their deposit varied by over 5% plus 0.005 atoms a nm² in the last 30, unless they swing. A swing's mean can depend on the time steps. The metal and each calculated compound of the film's two elements can grow, with no barrier to nucleation or to mixing, though a bare metal atom reaches a compound only through its pure solid, and one atomic layer of the earlier film can react in each cycle, or in the whole of a reactant's run by itself. Many windows rest on that depth. Bare foreign adatoms that are under 1e-20 a site name no solid, unless the face also holds islands of them, or bare carbon chains.", "crowding": "A fragment's binding weakens as in DFT's layers of it, or of one with the same two or more atoms other than H, and steeply beyond the densest, which a small cell can make too sharp for a large ligand. Any other, and NH3, is raised by the layer's spreading pressure times its van der Waals footprint, and if it's volatile by at most its binding. Any attraction in DFT's layers is left out, unless single atoms gather into islands. A gas with a calculated vapour pressure counts as volatile above 1e-4 Pa, a sharp switch that can itself start or stop the growth. Only this cycle's own layers lend their curves, so another cycle on this face may crowd the same fragment differently. A molecule that may lie on top of the layer takes almost no room, so one that evaporates slowly can pile up past a layer. A metal complex's saddle is raised as its reactants are, and any other by the mean of its two sides. There are no hydrogen bonds between unlike species, so NH3 and H2O are hindered too much. In 5678 of our rev-vdW-DF2 calculations of a fragment or a saddle in a layer of another, made after this rule was chosen, the mean rise was 0.52 eV, and 0.80 eV by this rule, whose mean error was 0.50 eV (77% of the rises' mean size). 40% of those layers were of O, CO, Cl or F, and 75% on pure metals. A full layer can jam, since a step's products need their whole size in it, which can give a false lack of growth. Growth can be very sensitive to those sizes: making one residue 7% smaller cut one cycle's a hundredfold, and giving fragments that differ only in H their own sizes, in place of one, moved some onsets by over 200 K, in several functionals alike. The model also assumes that H crowds only H, that bare metal atoms crowd only each other, that a co-reactant's own O, N, halogen, Si, B, Al or Zn species crowd only each other (but for O beside a halide or oxide precursor), and that all the rest crowd each other. In DFT's layers those groups do crowd each other. The assumption stands in for a real layer's defects and for reactions on top of it, so the groups' amounts can add up to more than a real face holds. One further run has a single group. Where a layer was calculated in two cells, and its lone fragment binds more strongly in the wider one than in the narrower, that gain is left out, as is any smaller repulsion."}, "checks_against_measurements": ["This model missed our pass mark against published processes (70% of each outcome right, and temperatures within 50 K, better than guessing their median and 75% in order). So did an earlier version, whose cases guided its changes. It ran at its own doses, on flat faces, and is fitted to no case, but wasn't built blind to any. Growth counted, self-limited or not, at any temperature that the paper tried, unless one foreign solid stayed favoured. The figures are rev-vdW-DF2's. Its new cases are too few for a pass. Of 6 processes that grew the metal, it grew it in 3, but all of those are just old cases with one more dose. In 6 that grew an oxide or a nitride, it grew no metal, but nothing else either. For 7 precursors, its temperatures of decomposition were a mean 219 K from the published ones (42% of the absolute temperature; +162 K with its sign), or 120 K (23%; +40 K) if their carbon can become graphite, against 85 K for guessing their median. Many of the published ones are only upper bounds, and one is disputed. On the old cases, which are no test of the changes, it grew the metal in 19 of the 24 that did (RPBE in 4, and rev-vdW-DF2 in 2 if every adsorbate crowds every other), and wrongly in 3 of the 11 that didn't. It was off by 78 K (16%; +58 K) in 18 lowest reported temperatures of growth, against 47 K for guessing, and by 267 K (50%; +255 K) in 8 of decomposition, or 126 K (24%; +37 K) with graphite, against 86 K. Temperatures outside 50 to 650 °C count as those ends, and without graphite 9 of the 15 precursors didn't decompose below 650 °C. Most of the processes that grew the metal burn the ligands of Ru, Rh or Ir, and none confirms the model's growth from a chloride, or of a silicide or an aluminide.", "The model also missed our pass mark on published processes for Co, Cu, Ni, Pt, W and four nitrides, with no silicide or aluminide among them. They were listed beforehand, but the model was then changed after runs on closely related cycles, and a few weren't calculated. In rev-vdW-DF2 it grew the metal in 13 of 15 that did (7 if every adsorbate crowds every other, and 4 in RPBE), though two of those were only a Cu precursor's own decomposition. The count stayed at 13 until more of nitrogen's steps were added, which made it 14, but that came after these results had been seen, so the gain is no test. It grew the metal in just 2 of 12 more that had been set aside as poorer tests. It grew a conducting nitride in 2 of 10 that did, and only from 450 °C. Of 28 that gave an oxide, another nitride or nothing, it wrongly grew the conductor in 11 (4 with that crowding), and nothing in 14. With O₂ or O₃ as the only co-reactant, all 12 processes of Co, Cu, Ni and W really gave oxides, but it gave the metal in 7. It was off by a mean 122 K (23% of the absolute temperature; +89 K with its sign) in 11 lowest reported temperatures of growth, most of all on the nitrides, against 79 K for guessing their median. In 11 temperatures of decomposition, many only bounds and none on Cu or Ni, it was off by 264 K (51%; +264 K), or 135 K (26%; +84 K) with graphite, against 66 K. Those figures count as 650 °C the 2 that didn't grow below that, and the 7 that didn't decompose (1 with graphite).", "Against the tabulated enthalpies of 26 whole reactions of 12 precursors (halides, carbonyls and RuO₄), for each molecule of precursor, the mean absolute error was 1.57 eV (47% of the mean size) in rev-vdW-DF2, 1.59 (47%) in r²SCAN+rVV10, 1.94 (57%) in optB88-vdW and 1.76 (52%) in RPBE. Every one was too far uphill in every method, so the methods' spread doesn't show this error. VASP repeated three of them in all but RPBE, and was a further 0.05 to 0.36 eV uphill (2% to 13% of the error). In rev-vdW-DF2, 93 differences between them of over 0.3 eV (5.1 on average) were 15% off, and 95% had the right sign. So rev-vdW-DF2 missed our pass mark (0.5 eV and 15%). For 3 that burn two precursors' ligands, the mean absolute error was 5.53 eV (8.9% of the mean size) in rev-vdW-DF2, 4.46 (7.1%) in r²SCAN+rVV10, 5.67 (9.1%) in optB88-vdW and 4.88 (7.8%) in RPBE. So rev-vdW-DF2 missed our pass mark (the same).", "Against 15 barriers of small molecules on Ru, Rh, Ir and NiAl, derived from measurements (three are those of functionals that match molecular beams, one of them RPBE), the mean absolute error was 0.41 eV (46% of the mean size) in rev-vdW-DF2, 0.50 (55%) in r²SCAN+rVV10, 0.35 (39%) in optB88-vdW and 0.16 (18%) in RPBE. On average rev-vdW-DF2 put the 7 from the gas 0.56 eV (77%) too low, the 5 splittings on the surface 0.29 eV (31%) too low and the 3 recombinations 0.28 eV (22%) too high. In rev-vdW-DF2, 29 differences between them of over 0.2 eV (0.87 on average) were 58% off, and 86% had the right sign. So rev-vdW-DF2 missed our pass mark (0.2 eV and 25%, with differences under 50% off and 85% right in sign). RPBE met it. Trends between faces are barely tested. No measured case had a halogen, a precursor or a large ligand, or was on Mo or a silicide.", "Against 9 binding energies of H, O and small molecules on Ru, Rh and Ir, derived from measurements, the mean absolute error was 0.33 eV (29% of the mean size) in rev-vdW-DF2, 0.49 (43%) in r²SCAN+rVV10, 0.33 (29%) in optB88-vdW and 0.29 (25%) in RPBE. In rev-vdW-DF2, all of them were too strong. RPBE's error is mostly that of NH₃ and two alkanes, which it binds too weakly or not at all. In rev-vdW-DF2, 7 differences between them of over 0.2 eV (0.61 on average) were 25% off, and 100% had the right sign. So rev-vdW-DF2 missed our pass mark (0.2 eV and 25%, with differences under 50% off and 85% right in sign). Trends between faces are barely tested. No measured case had a halogen, a precursor or a large ligand, or was on Mo or a compound."], "this_network": {"fragments": 117, "steps": {"with a saddle": 152, "with no saddle on their lowest proposed path": 1, "with an estimated top": 1, "dropped, since a fragment of theirs falls apart by itself": 2}, "layers": 18}, "how_steps_are_given": "Each functional's list is the reaction energy and the barrier (electronic, in eV), and log10 of the rate constant per second at 200, 300 and 400 °C. All are for the bare face, and count from reactants that lie apart, so crowding changes them. A rate is the constant times each reactant's coverage, and a landing's is for one site at its dose's pressure. The bonds and the prefactor are rev-vdW-DF2's, and the prefactor goes with the electronic barrier at 300 °C. The lists of fastest steps rank only scissions, chosen transfers and desorption, and not additions or most other reverse steps, which may be faster.", "cycle": {"simulation": "rev-vdW-DF2's at 400 °C", "outcome": "no growth of CuAl2", "route": "A closed route for one unit of film, which doesn't run at any useful rate. It's pieced together from the commonest steps in any of that simulation's cycles, with a preference for taking up a co-reactant and for ordinary by-products.", "net": {"reaction": "Cu(hfac)(vtms)(g) + 3/2 [AlCl3]2(g) + 7/2 H2(g) → CuAl2(s) + Al(hfac)Cl2(g) + vtms(g) + 7 HCl(g)", "electronic energy, and free energy at 200, 300 and 400 °C with each gas at 1 bar, in eV": {"rev-vdW-DF2": [6.42, 4.12, 3.65, 3.2], "r²SCAN+rVV10": [6.86, 4.57, 4.1, 3.64], "optB88-vdW": [7.06, 4.77, 4.3, 3.84], "RPBE": [5.84, 3.54, 3.07, 2.61]}, "agreement": "The functionals agree on the sign at 300 °C, where they differ by up to 1.23 eV, or 33% of its mean size.", "by_other_methods": {"about": "Enthalpy at 298 K, partly from measurement. The gases and the solid's free atoms are in each method, in Gaussians, with rev-vdW-DF2's vibrations. The atoms condense by their elements' measured enthalpies of sublimation (CRC Handbook, 2000), and a compound forms from its elements in rev-vdW-DF2. It has no spin–orbit coupling, whose lowering of a heavy atom would put deposition further downhill. No rate or simulation uses it. Against the tabulated enthalpies of 12 reductions of gaseous halides and oxides by H₂, the mean absolute error was 0.46 eV (20% of the mean size) in ωB97M-V, 0.55 (23%) in ωB97M(2) and 0.35 (15%) in CCSD(T). So ωB97M-V missed our pass mark (0.5 eV and 15%). On the 26 reactions by which the slabs' methods were checked, the mean absolute error was 0.72 eV (21% of the mean size) in ωB97M-V, 0.85 (25%) in ωB97M(2) and 0.32 (9.4%) in CCSD(T). On the 3 that burn ligands, the mean absolute error was 1.68 eV (2.7% of the mean size) in ωB97M-V, 1.68 (2.7%) in ωB97M(2) and 0.32 (2.1%) in CCSD(T) (on the 1 that gave a value). No scored case had Rh or Ir.", "enthalpy_at_25_°C_eV": {"CCSD(T)": 7.07, "ωB97M-V": 6.73, "ωB97M(2)": 7.01}}}, "doses": [{"dose": "Cu(hfac)(vtms)", "sum": "1/2 CuAl2(s) + Cu(hfac)(vtms)(g) + 2 Cl* → 3/2 Cu(s) + Al(hfac)Cl2(g) + vtms(g)", "steps": [{"step": "Cu(hfac)(vtms)(g) → Cu(hfac)(vtms)*", "rev-vdW-DF2": [-2.15, 0.0, 3.6, 3.6, 3.5], "r²SCAN+rVV10": [-2.47, 0.0, 3.6, 3.6, 3.5], "optB88-vdW": [-2.48, 0.0, 3.6, 3.6, 3.5], "RPBE": [-0.21, 0.0, 0.0, -0.2, -0.4]}, {"step": "Cu(hfac)(vtms)* → Cu(vtms)* + hfac*", "rev-vdW-DF2": [-0.94, 0.07, 11.9, 12.1, 12.1], "r²SCAN+rVV10": [-1.11, 0.13, 11.2, 11.5, 11.7], "optB88-vdW": [-0.77, 0.06, 12.0, 12.1, 12.2], "RPBE": [-0.21, 0.0, 13.0, 13.1, 13.1], "bonds_at_the_saddle": "Cu–O 2.63 Å", "log10_prefactor": 12.6}, {"step": "Cu(vtms)* → Cu* + vtms*", "rev-vdW-DF2": [-0.04, 0.39, 8.2, 8.9, 9.4], "r²SCAN+rVV10": [0.06, 0.54, 6.6, 7.6, 8.3], "optB88-vdW": [-0.13, 0.3, 9.2, 9.8, 10.1], "RPBE": [0.0, 0.48, 7.3, 8.1, 8.7], "bonds_at_the_saddle": "Cu–C 3.09 Å", "log10_prefactor": 12.4}, {"step": "vtms* → vtms(g)", "rev-vdW-DF2": [0.89, 0.89, 8.9, 10.5, 11.5], "r²SCAN+rVV10": [1.03, 1.03, 7.4, 9.3, 10.5], "optB88-vdW": [0.98, 0.98, 8.0, 9.7, 10.9], "RPBE": [-0.17, 0.0, 13.0, 13.1, 13.1], "log10_prefactor": 18.3}, {"step": "Cu* → Cu(s)", "reaction_energy_eV": {"rev-vdW-DF2": 0.0, "r²SCAN+rVV10": 0.02, "optB88-vdW": -0.02, "RPBE": 0.13}}, {"step": "1/2 CuAl2(s) → 1/2 Cu(s) + Al*", "reaction_energy_eV": {"rev-vdW-DF2": 0.27, "r²SCAN+rVV10": 0.19, "optB88-vdW": 0.28, "RPBE": 0.27}}, {"step": "Al* + hfac* → Al(hfac)*", "rev-vdW-DF2": [-0.46, 0.84, 5.2, 6.8, 7.9], "r²SCAN+rVV10": [-0.42, 0.98, 3.7, 5.6, 6.9], "optB88-vdW": [-0.48, 0.83, 5.3, 6.9, 8.0], "RPBE": [-0.91, 0.09, 13.0, 13.1, 13.1], "bonds_at_the_saddle": "Al–O 2.29 Å", "log10_prefactor": 14.2}, {"step": "Al(hfac)* + Cl* → Al(hfac)Cl*", "rev-vdW-DF2": [-0.38, 0.19, 10.5, 10.9, 11.2], "r²SCAN+rVV10": [-0.26, 0.26, 9.8, 10.3, 10.7], "optB88-vdW": [-0.5, 0.11, 11.4, 11.6, 11.7], "RPBE": [-0.29, 0.19, 10.5, 10.9, 11.2], "bonds_at_the_saddle": "Al–Cl 3.40 Å", "log10_prefactor": 12.6}, {"step": "Al(hfac)Cl* + Cl* → Al(hfac)Cl2*", "rev-vdW-DF2": [0.51, 0.75, 4.5, 5.9, 6.9], "r²SCAN+rVV10": [0.73, 0.84, 3.6, 5.1, 6.2], "optB88-vdW": [0.44, 0.76, 4.5, 5.9, 6.9], "RPBE": [0.47, 0.65, 5.6, 6.8, 7.7], "bonds_at_the_saddle": "Al–Cl 3.63 Å", "log10_prefactor": 12.5}, {"step": "Al(hfac)Cl2* → Al(hfac)Cl2(g)", "rev-vdW-DF2": [1.66, 1.66, 1.3, 4.3, 6.4], "r²SCAN+rVV10": [1.74, 1.74, 0.5, 3.6, 5.8], "optB88-vdW": [1.92, 1.92, -1.5, 2.0, 4.4], "RPBE": [-0.15, 0.0, 13.0, 13.1, 13.1], "log10_prefactor": 18.9}]}, {"dose": "AlCl3", "sum": "3/2 Cu(s) + 3/2 [AlCl3]2(g) → 3/2 CuAl2(s) + 9 Cl*", "steps": [{"step": "[AlCl3]2(g) → 2 AlCl3*", "times": "3/2", "rev-vdW-DF2": [-1.86, 0.0, 4.6, 3.9, 2.5], "r²SCAN+rVV10": [-2.12, 0.0, 4.7, 4.5, 3.7], "optB88-vdW": [-1.93, 0.0, 4.7, 4.1, 2.8], "RPBE": [-0.64, 0.0, 2.6, 1.1, 0.0]}, {"step": "AlCl3* → AlCl2* + Cl*", "times": "3", "rev-vdW-DF2": [0.02, 0.07, 12.1, 12.2, 12.3], "r²SCAN+rVV10": [0.01, 0.05, 12.3, 12.4, 12.4], "optB88-vdW": [0.06, 0.06, 12.1, 12.3, 12.3], "RPBE": [0.02, 0.05, 12.3, 12.4, 12.4], "bonds_at_the_saddle": "Al–Cl 3.07 Å", "log10_prefactor": 12.8}, {"step": "AlCl2* → AlCl* + Cl*", "times": "3", "rev-vdW-DF2": [-0.06, 0.3, 9.2, 9.7, 10.1], "r²SCAN+rVV10": [-0.18, 0.26, 9.6, 10.1, 10.4], "optB88-vdW": [0.01, 0.36, 8.5, 9.2, 9.6], "RPBE": [-0.15, 0.3, 9.2, 9.7, 10.1], "bonds_at_the_saddle": "Al–Cl 2.88 Å", "log10_prefactor": 12.3}, {"step": "AlCl* → Al* + Cl*", "times": "3", "rev-vdW-DF2": [-0.01, 0.39, 8.1, 8.8, 9.3], "r²SCAN+rVV10": [-0.15, 0.49, 7.1, 8.0, 8.6], "optB88-vdW": [0.01, 0.41, 7.9, 8.7, 9.2], "RPBE": [0.17, 0.57, 6.2, 7.2, 8.0], "bonds_at_the_saddle": "Al–Cl 2.67 Å", "log10_prefactor": 12.2}, {"step": "4 Cu(s) + Al* → Cu4Al(s)", "times": "3/8", "reaction_energy_eV": {"rev-vdW-DF2": -0.59, "r²SCAN+rVV10": -0.56, "optB88-vdW": -0.6, "RPBE": -0.64}}, {"step": "3 Cu4Al(s) + Al* → 4 Cu3Al(s)", "times": "1/8", "reaction_energy_eV": {"rev-vdW-DF2": -1.33, "r²SCAN+rVV10": -1.38, "optB88-vdW": -1.21, "RPBE": -1.22}}, {"step": "1/5 Cu3Al(s) + Al* → 3/5 CuAl2(s)", "times": "5/2", "reaction_energy_eV": {"rev-vdW-DF2": -0.17, "r²SCAN+rVV10": -0.07, "optB88-vdW": -0.18, "RPBE": -0.17}}]}, {"dose": "H2", "sum": "7/2 H2(g) + 7 Cl* → 7 HCl(g)", "steps": [{"step": "H2(g) → H2*", "times": "7/2", "rev-vdW-DF2": [-0.04, 0.0, 5.8, 5.7, 5.7], "r²SCAN+rVV10": [-0.04, 0.0, 5.8, 5.7, 5.7], "optB88-vdW": [-0.06, 0.0, 5.8, 5.7, 5.7], "RPBE": [0.01, 0.01, 5.8, 5.7, 5.7]}, {"step": "H2* → 2 H*", "times": "7/2", "rev-vdW-DF2": [-0.45, 0.68, 3.5, 4.6, 5.3], "r²SCAN+rVV10": [-0.78, 0.42, 6.2, 6.8, 7.3], "optB88-vdW": [-0.41, 0.79, 2.3, 3.6, 4.5], "RPBE": [-0.34, 0.83, 2.0, 3.3, 4.3], "bonds_at_the_saddle": "H–H 1.23 Å", "log10_prefactor": 10.6}, {"step": "Cl* + H* → HCl*", "times": "7", "rev-vdW-DF2": [1.54, 1.6, -3.3, -0.4, 1.7], "r²SCAN+rVV10": [1.88, 1.97, -7.2, -3.6, -1.1], "optB88-vdW": [1.56, 1.66, -3.9, -0.9, 1.2], "RPBE": [1.42, 1.58, -3.1, -0.2, 1.8], "bonds_at_the_saddle": "Cl–H 1.48 Å", "log10_prefactor": 13.7}, {"step": "HCl* → HCl(g)", "times": "7", "rev-vdW-DF2": [0.26, 0.26, 11.5, 11.9, 12.1], "r²SCAN+rVV10": [0.25, 0.25, 11.6, 12.0, 12.2], "optB88-vdW": [0.28, 0.28, 11.2, 11.7, 11.9], "RPBE": [-0.02, 0.0, 13.0, 13.1, 13.1], "log10_prefactor": 14.1}]}]}, "competing_reactions": {"fastest_steps_of_each_reactant_and_ligand": {"Cu(hfac)(vtms)*": [{"step": "Cu(hfac)(vtms)* → Cu(vtms)* + hfac*", "values": "as above"}, {"step": "Cu(hfac)(vtms)* → Cu(hfac)* + vtms*", "rev-vdW-DF2": [-0.89, 0.24, 10.6, 11.0, 11.4], "r²SCAN+rVV10": [-1.03, 0.25, 10.4, 10.9, 11.3], "optB88-vdW": [-0.76, 0.25, 10.5, 11.0, 11.3], "RPBE": [-0.45, 0.2, 11.0, 11.4, 11.7], "bonds_at_the_saddle": "Cu–C 2.54 Å", "log10_prefactor": 13.1}, {"step": "Cu(hfac)(vtms)* + H* → Cu(vtms)* + Hhfac*", "note": "Its top isn't a converged saddle, but is held where a learned potential's was.", "rev-vdW-DF2": [-0.34, 0.75, 5.8, 7.2, 8.1], "r²SCAN+rVV10": [-0.51, 1.2, 1.1, 3.3, 4.8], "optB88-vdW": [-0.09, 0.84, 4.9, 6.4, 7.5], "RPBE": [-0.13, 1.02, 3.0, 4.8, 6.1], "log10_prefactor": 13.8}, {"step": "Cu(hfac)(vtms)* → Cu(hfac)(vtms)(g)", "rev-vdW-DF2": [2.15, 2.15, -4.1, -0.2, 2.5], "r²SCAN+rVV10": [2.47, 2.47, -7.5, -3.0, 0.1], "optB88-vdW": [2.48, 2.48, -7.6, -3.1, 0.0], "RPBE": [0.21, 0.21, 13.0, 13.1, 13.1], "log10_prefactor": 18.7}], "AlCl3*": [{"step": "AlCl3* → AlCl2* + Cl*", "values": "as above"}, {"step": "AlCl3* → AlCl3(g)", "rev-vdW-DF2": [1.56, 1.56, 0.1, 2.8, 4.7], "r²SCAN+rVV10": [1.78, 1.78, -2.2, 0.9, 3.1], "optB88-vdW": [1.61, 1.61, -0.4, 2.4, 4.3], "RPBE": [0.78, 0.78, 8.4, 9.7, 10.6], "log10_prefactor": 16.6}], "H2*": [{"step": "H2* → H2(g)", "rev-vdW-DF2": [0.04, 0.04, 11.5, 11.4, 11.4], "r²SCAN+rVV10": [0.04, 0.04, 11.6, 11.5, 11.4], "optB88-vdW": [0.06, 0.06, 11.4, 11.3, 11.3], "RPBE": [-0.01, 0.0, 12.1, 11.9, 11.7], "log10_prefactor": 11.8}, {"step": "H2* → 2 H*", "values": "as above"}], "vtms*": [{"step": "vtms* → vtms(g)", "values": "as above"}, {"step": "vtms* → Si(CH3)3* + CH2CH*", "rev-vdW-DF2": [0.06, 1.19, -0.6, 1.6, 3.2], "r²SCAN+rVV10": [-0.11, 1.13, 0.1, 2.2, 3.7], "optB88-vdW": [0.13, 1.31, -1.8, 0.6, 2.3], "RPBE": [0.03, 1.38, -2.5, 0.0, 1.8], "bonds_at_the_saddle": "C–Si 2.52 Å", "log10_prefactor": 12.2}, {"step": "vtms* → Si(CH3)2(CHCH2)* + CH3*", "rev-vdW-DF2": [0.2, 1.44, -2.0, 0.6, 2.5], "r²SCAN+rVV10": [0.04, 1.28, -0.4, 2.0, 3.7], "optB88-vdW": [0.24, 1.55, -3.2, -0.3, 1.7], "RPBE": [0.37, 1.65, -4.2, -1.2, 1.0], "bonds_at_the_saddle": "Si–C 2.48 Å", "log10_prefactor": 13.3}], "hfac*": [{"step": "hfac* → CF2C(O)CHC(CF3)O* + F*", "rev-vdW-DF2": [-1.23, 0.25, 10.7, 11.1, 11.4], "r²SCAN+rVV10": [-1.19, 0.29, 10.3, 10.8, 11.2], "optB88-vdW": [-1.32, 0.21, 11.2, 11.5, 11.8], "RPBE": [-1.88, 0.27, 10.5, 11.0, 11.3], "bonds_at_the_saddle": "C–F 1.96 Å", "log10_prefactor": 13.3}, {"step": "hfac* → CF3CCHC(CF3)O* + O*", "note": "In DFT further bonds parted beyond its top.", "rev-vdW-DF2": [-1.4, 0.42, 9.0, 9.7, 10.2], "r²SCAN+rVV10": [-1.34, 0.51, 8.0, 8.9, 9.5], "optB88-vdW": [-1.56, 0.36, 9.6, 10.2, 10.6], "RPBE": [-1.53, 0.56, 7.5, 8.5, 9.2], "bonds_at_the_saddle": "C–O 1.84 Å", "log10_prefactor": 13.4}, {"step": "hfac* → CF3C(O)CC(CF3)O* + H*", "rev-vdW-DF2": [0.4, 1.56, -1.8, 0.8, 2.7], "r²SCAN+rVV10": [0.22, 1.52, -1.3, 1.3, 3.1], "optB88-vdW": [0.38, 1.63, -2.5, 0.2, 2.2], "RPBE": [0.41, 1.61, -2.3, 0.4, 2.4], "bonds_at_the_saddle": "C–H 1.63 Å", "log10_prefactor": 14.6}]}, "the_precursor_alone": {"about": "One dose and purge of the precursor on the clean face at 400 °C, in rev-vdW-DF2's simulation.", "gases_given_off_less_taken_up_per_nm2": {"Cu(hfac)(vtms)(g)": -1.2, "vtms(g)": 1.2}, "left_on_each_nm2": {"F*": 7.3, "Al*": 4.3, "O*": 2.1, "CCCHCC*": 0.86, "Cu*": 0.63, "CCCHC(C)O*": 0.35}, "one_of_its_routes": "CuAl2(s) + Cu(hfac)(vtms)(g) → 2 CuAl(s) + vtms(g) + CCCHC(C)O* + 6 F* + O*", "steps": [{"step": "Cu(hfac)(vtms)(g) → Cu(hfac)(vtms)*", "values": "as above"}, {"step": "Cu(hfac)(vtms)* → Cu(vtms)* + hfac*", "values": "as above"}, {"step": "hfac* → CF2C(O)CHC(CF3)O* + F*", "values": "as above"}, {"step": "CF2C(O)CHC(CF3)O* → CF3C(O)CHC(CF)O* + F*", "rev-vdW-DF2": [-2.23, 0.25, 9.6, 10.0, 10.2], "r²SCAN+rVV10": [-2.35, 0.23, 9.8, 10.1, 10.3], "optB88-vdW": [-2.3, 0.21, 10.0, 10.3, 10.4], "RPBE": [-2.09, 0.58, 6.1, 7.0, 7.7], "bonds_at_the_saddle": "C–F 1.57 Å", "log10_prefactor": 12.1}, {"step": "CF3C(O)CHC(CF)O* → CF2C(O)CHC(CF)O* + F*", "rev-vdW-DF2": [-0.65, 0.61, 6.7, 7.7, 8.5], "r²SCAN+rVV10": [-0.86, 0.71, 5.5, 6.8, 7.7], "optB88-vdW": [-0.73, 0.58, 7.0, 8.0, 8.7], "RPBE": [-0.32, 0.84, 4.2, 5.7, 6.8], "bonds_at_the_saddle": "C–F 1.67 Å", "log10_prefactor": 13.1}, {"step": "CF2C(O)CHC(CF)O* → CC(O)CHC(CF2)O* + F*", "rev-vdW-DF2": [-2.23, 0.18, 11.1, 11.3, 11.5], "r²SCAN+rVV10": [-2.35, 0.39, 8.9, 9.5, 9.9], "optB88-vdW": [-2.3, 0.12, 11.8, 11.9, 12.0], "RPBE": [-2.06, 0.28, 10.0, 10.5, 10.8], "bonds_at_the_saddle": "C–F 1.75 Å", "log10_prefactor": 12.9}, {"step": "Cu(vtms)* → Cu* + vtms*", "values": "as above"}, {"step": "CC(O)CHC(CF2)O* → CCCHC(CF2)O* + O*", "rev-vdW-DF2": [-1.09, 0.8, 5.4, 6.9, 7.9], "r²SCAN+rVV10": [-0.86, 1.1, 2.2, 4.3, 5.7], "optB88-vdW": [-1.24, 0.71, 6.3, 7.6, 8.6], "RPBE": [-0.98, 0.67, 6.7, 8.0, 8.9], "bonds_at_the_saddle": "C–O 1.97 Å", "log10_prefactor": 13.9}, {"step": "vtms* → vtms(g)", "values": "as above"}, {"step": "CCCHC(CF2)O* → CCCHC(CF)O* + F*", "rev-vdW-DF2": [-1.53, 0.48, 7.6, 8.4, 9.0], "r²SCAN+rVV10": [-1.96, 0.33, 9.3, 9.8, 10.1], "optB88-vdW": [-1.62, 0.47, 7.8, 8.6, 9.1], "RPBE": [-1.38, 0.8, 4.2, 5.6, 6.6], "bonds_at_the_saddle": "C–F 1.73 Å", "log10_prefactor": 12.6}, {"step": "CCCHC(CF)O* → CCCHC(C)O* + F*", "rev-vdW-DF2": [-1.94, 5.5, 6.7, 7.6], "r²SCAN+rVV10": [-2.04, 0.83, 4.0, 5.5, 6.5], "optB88-vdW": [-2.03, 0.63, 6.2, 7.3, 8.0], "RPBE": [-2.03, 0.98, 2.5, 4.2, 5.4], "bonds_at_the_saddle": "C–F 1.71 Å", "log10_prefactor": 12.8}, {"step": "Cu* → Cu(s)", "values": "as above"}, {"step": "CuAl2(s) → CuAl(s) + Al*", "reaction_energy_eV": {"rev-vdW-DF2": 0.08, "r²SCAN+rVV10": -0.05, "optB88-vdW": 0.08, "RPBE": 0.08}}, {"step": "Cu(s) + Al* → CuAl(s)", "reaction_energy_eV": {"rev-vdW-DF2": -0.46, "r²SCAN+rVV10": -0.43, "optB88-vdW": -0.48, "RPBE": -0.46}}]}, "by_thermodynamics": {"about": "Each reactant's most favourable overall reaction by itself or with the film, whatever its rate, among the calculated solids and this network's gases, by rev-vdW-DF2's free energy at 300 °C.", "Cu(hfac)(vtms)": {"reaction": "49/3 CuAl2(s) + Cu(hfac)(vtms)(g) → 2/3 Al2O3(s) + 3 Al4C3(s) + 2 AlF3(s) + 52/3 CuAl(s) + SiC(s) + 13/2 H2(g)", "electronic energy, and free energy at 200, 300 and 400 °C with each gas at 1 bar, in eV": {"rev-vdW-DF2": [-26.06, -28.66, -28.89, -29.12], "r²SCAN+rVV10": [-29.19, -31.79, -32.02, -32.25], "optB88-vdW": [-29.01, -31.61, -31.84, -32.07], "RPBE": [-19.35, -21.95, -22.18, -22.41]}, "agreement": "The functionals agree on the sign at 300 °C, where they differ by up to 9.84 eV, or 34% of its mean size."}, "AlCl3": {"reaction": "AlCl3(g) → 1/2 [AlCl3]2(g)", "electronic energy, and free energy at 200, 300 and 400 °C with each gas at 1 bar, in eV": {"rev-vdW-DF2": [-0.63, -0.22, -0.14, -0.06], "r²SCAN+rVV10": [-0.72, -0.3, -0.23, -0.15], "optB88-vdW": [-0.65, -0.24, -0.16, -0.08], "RPBE": [-0.46, -0.05, 0.03, 0.11]}, "agreement": "The functionals disagree on the sign at 300 °C, where they differ by up to 0.26 eV, or 186% of its mean size."}, "H2": "none"}, "decomposition_in_the_gas": {"method": "Single points in Gaussian bases in our DFT code, on PBE0-D3(BJ) structures, for the single steps that a search with the learned potential OrbMol-v2 found likeliest. Saddles have transition-state theory's rates, and bonds that break without one a ceiling, from rejoining at every collision. The rates are for 10 Pa of the vapour in 100 Pa of N2, and are forward ones alone, so less is lost where the products rejoin. Surfaces, chains and routes of several steps aren't counted, and can be far faster. Against 5 measured rates of silanes' and aluminium alkyls' eliminations at high pressure, the rates were off by a mean factor of 18.1 in ωB97M-V, 19.8 in PBE0-D3(BJ) and 86.0 in r²SCAN-D4. As free-energy barriers, in ωB97M-V, 8 differences between them of over 0.2 eV (0.68 on average) were 29% off, and 100% had the right sign. So ωB97M-V missed our pass mark (tenfold, with differences under 50% off and 85% right in sign). No transition metal's rate was checked, nor the slowing at low pressure. These rates aren't in the simulation.", "Cu(hfac)(vtms)": {"fastest_at_400_°C": "Cu(hfac)(vtms) → Cu(hfac) + vtms", "log10 of a ceiling on the calculated channels' forward rate per second at 200, 300 and 400 °C": {"ωB97M-V": [1.1, 4.4, 6.4], "PBE0-D3(BJ)": [-0.4, 3.1, 5.6], "r²SCAN-D4": [-4.1, 0.1, 3.0], "ωB97M(2)": [-2.0, 1.8, 4.5], "CCSD(T)": [-1.2, 2.4, 5.0]}}, "AlCl3": {"fastest_at_400_°C": "AlCl3 → AlCl2 + Cl", "log10 of a ceiling on the calculated channels' forward rate per second at 200, 300 and 400 °C": {"ωB97M-V": [-40.4, -30.4, -24.0], "PBE0-D3(BJ)": [-38.6, -28.8, -22.6], "r²SCAN-D4": [-38.8, -29.1, -22.9], "ωB97M(2)": [-39.3, -29.6, -23.4], "CCSD(T)": [-39.3, -29.6, -23.4]}, "notes_on_the_results": {"doubts": ["The splitting of Al2Cl6 isn't counted as decomposition. In ωB97M-V, 0.134% of the formula units in 10 Pa are single AlCl3 at 100 °C, and 99.8% at 400 °C. The total lacks their reactions with each other, and the oligomers' own channels."]}}, "H2": {"fastest_at_400_°C": "H2 → 2 H", "log10 of a ceiling on the calculated channels' forward rate per second at 200, 300 and 400 °C": {"ωB97M-V": [-39.8, -31.6, -25.8], "PBE0-D3(BJ)": [-38.0, -30.1, -24.5], "r²SCAN-D4": [-39.4, -31.3, -25.6], "ωB97M(2)": [-39.8, -31.6, -25.8], "CCSD(T)": [-40.2, -31.9, -26.1]}}}}, "simulated_growth": {"about": "Simulated every 25 °C. Growth is the metal's atoms a nm² in the last cycle, and counts from 0.15. It's unlimited, as in chemical vapour deposition, if it's over 30 or if a dose of the precursor by itself still deposits over a quarter as much after 200 to 1,900 s of it, on the shared steps, which lack any traps or routes that this cycle's add. That deposit may then still be changing, by tenfold or more. What one reactant deposits otherwise is named at about that share, and etching is a net loss of the metal. Such rates assume an endless supply of gas. Self-limited growth needn't be saturated, since the cycle may clear the residues that stop a reactant by itself. A window is where growth is self-limited, the metal's share of the deposit is within 9 at.% of the film's, the precursor doesn't go on depositing with its residues, and no foreign solid is named. One is named only if it's favoured at the end of every dose (in unlimited growth, of the precursor's), among the elements and the incomplete set of compounds, nearly all binary, that were calculated. The face also has to hold over one atom a nm² of each of its foreign elements, even if only in whole ligands, so a solid may be favoured within a window too. Of several, the one that gains most for each of its atoms is named, though another may be more stable. Where the cycles swing, and no solid passes that test in all of them, one that passes it in over half of them is named. All four functionals put every checked deposition from a halide, a carbonyl or RuO4 too far uphill, by about half of its enthalpy's mean size, so a lack of growth, or etching, may be false even where they agree.", "doubt": "As the precursor lands, a ligand already lets go of much of its hold on the metal, so its binding includes that, and its first barriers aren't those of the whole molecule. Whether a search finds such a form is partly chance, and can make similar precursors' binding differ by over 2 eV. The precursor's carbon has no sink in the model's main runs, so any that stays shuts the face, and limits the growth by assumption. A lack of deposition by the precursor alone, or a window's upper end, is therefore no sign that it's stable. In the other limit, if its carbon can also become graphite with no barrier, which may be too easy, the precursor alone still stops up to 650 °C in rev-vdW-DF2. Other residues, or fragments that don't reach bare C, can still shut the face, so that is no sign of stability either. Near or below the simulated amounts of Cu*, F* and O*, DFT's layers rebuild the face or react, so their saturation is unsure, and a real face may go on reacting.", "rev-vdW-DF2": {"outcomes": {"50 to 125 °C": "no growth of CuAl2, with solid AlF3 favoured", "150 to 325 °C": "no growth of CuAl2, with solid C favoured", "350 °C": "no growth of CuAl2, with solid AlF3 favoured", "375 to 550 °C": "no growth of CuAl2", "575 to 600 °C": "etching", "625 to 650 °C": "etching; a dose converts or removes nearly all of the main solid within reach, so the amounts may depend on that assumed depth"}, "°C": [100, 150, 200, 250, 300, 350, 400], "Cu in a cycle": [0, 0, 0, 0, 0.0085, 0.021, 0], "Al in a cycle": [0, -0.012, -0.013, -0.007, 0, 0, 0], "Cu from the precursor alone, with no sink for its carbon": [0, 0, 0, 0, 0, 0, 0], "Cu from the precursor alone, if its residues can form solids, and its carbon graphite, with no barrier": [0, 0, 0, 0, 0, 0, 0], "still_changing_in_the_last_cycle": "125, 200 to 250 and 350 to 375 °C", "earlier_cycles_that_did_grow_where_the_last_doesn't,_if_ten_or_more": {"400 °C": 11}, "C left in broken ligands by its first dose": [8.1, 7.2, 6.5, 6.2, 6.2, 6.1, 6.0], "at_400_°C_where_the_cycles_give_no_growth": {"left_on_each_nm2": {"O*": 14, "Cu*": 6.5, "Cl*": 2.2, "CuCl*": 0.21}, "most_limiting_step": "The face is still slowly filling with O, of which the doses remove less than they bring."}}, "r²SCAN+rVV10": {"outcomes": {"50 to 150 °C": "no growth of CuAl2, with solid AlF3 favoured", "175 to 325 °C": "no growth of CuAl2, with solid C favoured", "350 to 550 °C": "no growth of CuAl2, with solid Al2O3 favoured", "575 to 650 °C": "no growth of CuAl2"}, "°C": [100, 150, 200, 250, 300, 350, 400], "Cu in a cycle": [0, 0, 0, 0, 0.01, 0, 0.017], "Al in a cycle": [0, 0, -0.0054, 0, 0, -0.026, 0.0077], "Cu from the precursor alone, with no sink for its carbon": [0, 0, 0, 0, 0, 0, 0], "Cu from the precursor alone, if its residues can form solids, and its carbon graphite, with no barrier": [0, 0, 0, 0, 0, 0, 0], "still_changing_in_the_last_cycle": "275, 350 to 375 and 425 to 475 °C", "C left in broken ligands by its first dose": [9.2, 7.8, 7.2, 7.1, 7.0, 6.5, 6.1], "at_400_°C_where_the_cycles_give_no_growth": {"left_on_each_nm2": {"O*": 7.8, "Cu*": 6.4, "F*": 5.2, "Cl*": 4.0}, "most_limiting_step": "The face is still slowly filling with O, of which the doses remove less than they bring."}}, "optB88-vdW": {"outcomes": {"50 to 100 °C": "no growth of CuAl2, with solid AlF3 favoured", "125 to 275 °C": "no growth of CuAl2, with solid C favoured", "300 °C": "no growth of CuAl2, with solid AlF3 favoured", "325 to 525 °C": "no growth of CuAl2", "550 to 575 °C": "etching", "600 to 650 °C": "etching; a dose converts or removes nearly all of the main solid within reach, so the amounts may depend on that assumed depth"}, "°C": [100, 150, 200, 250, 300, 350, 400], "Cu in a cycle": [0, 0, -0.011, 0, 0, 0.0072, 0.021], "Al in a cycle": [0, 0, -0.089, -0.013, -0.029, 0, 0], "Cu from the precursor alone, with no sink for its carbon": [0, 0, 0, 0, 0, 0, 0], "Cu from the precursor alone, if its residues can form solids, and its carbon graphite, with no barrier": [0, 0, 0, 0, 0, 0, 0], "still_changing_in_the_last_cycle": "200 to 250, 300 and 400 to 475 °C", "where_the_film_loses_almost_only_Al,_which_can't_last": "275 °C", "C left in broken ligands by its first dose": [7.4, 6.5, 6.2, 6.2, 6.2, 6.2, 6.1], "at_400_°C_where_the_cycles_give_no_growth": {"left_on_each_nm2": {"O*": 9.6, "Cu*": 6.5, "Cl*": 3.8, "F*": 3.5}, "most_limiting_step": "The face is still slowly filling with O, of which the doses remove less than they bring."}}, "RPBE": {"outcomes": {"50 to 75 °C": "no growth of CuAl2, with solid Al2O3 favoured", "100 to 175 °C": "no growth of CuAl2, with solid C favoured", "200 °C": "no growth of CuAl2, with solid C favoured; a dose converts or removes nearly all of the main solid within reach, so the amounts may depend on that assumed depth", "225 to 250 °C": "no growth of CuAl2, with solid C favoured", "275 to 300 °C": "no growth of CuAl2, with solid AlF3 favoured", "325 to 400 °C": "no growth of CuAl2", "425 to 450 °C": "etching", "475 to 650 °C": "etching; a dose converts or removes nearly all of the main solid within reach, so the amounts may depend on that assumed depth"}, "°C": [100, 150, 200, 250, 300, 350, 400], "Cu in a cycle": [0, -0.005, 0, 0, -0.015, 0.009, -0.038], "Al in a cycle": [0, -0.011, -0.013, -0.016, -0.057, 0, -0.074], "Cu from the precursor alone, with no sink for its carbon": [0, 0, 0, 0, 0, 0, 0], "Cu from the precursor alone, if its residues can form solids, and its carbon graphite, with no barrier": [0, 0, 0, 0, 0, 0, 0], "still_changing_in_the_last_cycle": "175 to 200, 250, 300 and 400 °C", "where_the_film_loses_almost_only_Al,_which_can't_last": "225 and 275 °C", "earlier_cycles_that_did_grow_where_the_last_doesn't,_if_ten_or_more": {"50 °C": 25}, "C left in broken ligands by its first dose": [2.0, 2.3, 1.6, 1.4, 1.4, 1.5, 1.5], "at_400_°C_where_the_cycles_give_no_growth": {"left_on_each_nm2": {"O*": 9.1, "Cu*": 7.0, "Cl*": 2.3, "F*": 1.4}}}, "rev-vdW-DF2, if every adsorbate crowds every other": {"50 to 175 °C": "no growth of CuAl2, with solid AlF3 favoured", "200 to 500 °C": "no growth of CuAl2, with solid C favoured", "525 °C": "no growth of CuAl2", "550 to 600 °C": "etching", "625 to 650 °C": "etching; a dose converts or removes nearly all of the main solid within reach, so the amounts may depend on that assumed depth"}, "rev-vdW-DF2, if a metal atom can join or leave the film with one halogen, as at a kink": {"50 to 125 °C": "no growth of CuAl2, with solid AlF3 favoured", "150 to 325 °C": "no growth of CuAl2, with solid C favoured", "350 °C": "no growth of CuAl2, with solid AlF3 favoured", "375 to 550 °C": "no growth of CuAl2", "575 to 600 °C": "etching", "625 to 650 °C": "etching; a dose converts or removes nearly all of the main solid within reach, so the amounts may depend on that assumed depth"}}, "one_simulated_cycle": {"about": "Cycle 100 of rev-vdW-DF2's simulation at 400 °C, on each nm². Only the largest amounts are given.", "doses": [{"dose": "Cu(hfac)(vtms)", "gases_given_off_less_taken_up": {}, "left_after_its_purge": {"O*": 14, "Cu*": 6.5, "Cl*": 2.2, "CuCl*": 0.21}, "change_in_solids": {}}, {"dose": "AlCl3", "gases_given_off_less_taken_up": {"AlCl(g)": 1.6, "AlCl3(g)": -1.6, "[AlCl3]2(g)": -0.015}, "left_after_its_purge": {"O*": 14, "Cu*": 6.5, "Cl*": 5.3, "CuCl*": 0.34}, "change_in_solids": {"Cu(s)": -0.14}}, {"dose": "H2", "gases_given_off_less_taken_up": {"HCl(g)": 3.3, "H2(g)": -1.6}, "left_after_its_purge": {"O*": 14, "Cu*": 6.5, "Cl*": 2.2, "CuCl*": 0.21}, "change_in_solids": {"Cu(s)": 0.14}}]}, "simulated_window_up_to_400_°C": {"rev-vdW-DF2": "none", "r²SCAN+rVV10": "none", "optB88-vdW": "none", "RPBE": "none", "agreement": "No functional has one.", "rev-vdW-DF2, if every adsorbate crowds every other": "none", "rev-vdW-DF2, if a metal atom can join or leave the film with one halogen, as at a kink": "none"}}